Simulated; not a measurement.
{"formula": "Pb2Ti3O8", "space_group": "C2/m", "property": "barrier to an ion's migration", "of": {"ion": "Pb", "charge": 2, "mechanism": "interstitial", "path": "the easiest"}, "method": {"name": "HSE06 in a supercell, on paths from nudged elastic bands in the learned potential PET-MAD", "program": "The DFT code, with UPET 0.3.1 and ASE 3.30 for the paths", "known_error": "In our tests on 21 barriers of charged defects in insulators, nearly all of them vacancies, HSE06 missed the measured one by 0.16 eV on average and was too low in 17, where r²SCAN missed by 0.13 eV."}, "notes": ["The barrier is the least energy, above the lowest form of one isolated interstitial, at which the hops that were found join into an endless path. The energy to make the interstitial, its binding to other defects, and zero-point motion are left out.", "The potential's own figures, the hops' lengths and the size corrections come from structures that the learned potential PET-MAD relaxed and DFT didn't. The potential was trained on r²SCAN, and has no notion of charge.", "Each energy has its own size correction, for the strain between the defect and its periodic copies, which the potential finds in a cell of 312 atoms. By a sum over point charges, the charge's interaction with its copies makes the barrier too high by about 0.8 eV divided by the static permittivity, which wasn't calculated.", "HSE06 samples the supercell's whole zone with one special k-point.", "The limiting hop is that of DFT's path, and needn't be the one that sets the potential's own barrier.", "The search follows a limited number of forms and hops, and can miss a lower path.", "Fixed settings of the search for hops, unless a run says otherwise: BFGS relaxes the defect's forms to 0.015 eV/Å or for 150 steps, whichever comes first. Each hop is first relaxed halfway along, in up to 5 of the roomiest ways past the atoms in between. Only hops that may bear on a barrier, and a few more, get a band, by one of those ways. Another way gets one only if its middle lies below that band's top, so a lower way can be missed. A band starts with 5 to 9 images between its ends, and has springs of 1 eV/Å² and the improved tangent. FIRE moves it to 0.3 eV/Å or for 25 steps, and then, with its top image climbing and looser limits for the others, to 0.04 eV/Å or for 80 steps. A band that passes a resting place is split there. A top image that hasn't settled is then moved on its own, by BFGS. A hop is given up if its ends relax to other places, if over 0.12 eV/Å is left on its top image, or if an atom jumps over 2.2 Å between images. In a larger cell BFGS relaxes each form and saddle to 0.01 eV/Å or for 110 steps, with a saddle kept from moving along its unstable mode, or along its band if none is found. It counts as lost there if its fastest atom's distance to one of its 4 nearest neighbours changes by over 0.3 Å. Any band still running 120 minutes into the search is stopped, and so is any relaxation at 180 minutes.", "Fixed settings of the denser bands in PET-MAD: up to 12 hops that still have no saddle, and may decide the easiest path or the barrier that was asked for, get such bands from two starts, and keep the lower. Those have 7 to 35 images between their ends, whatever number the run has set, and springs of 5 eV/Å². FIRE moves them whole for up to 250 steps, and only then do their top images climb, by BFGS. They are given up 220 minutes into the search, and in this potential the search's other two limits on time are 180 minutes longer than usual.", "Fixed settings of DFT's correction of a hop: it takes up to 10 quasi-Newton steps, which start from the potential's force constants and move no atom over 0.2 Å. They end once the next is predicted to change the energy by under 0.02 eV, or 0.06 after the last that is allowed, and that change is added. A saddle whose first forces reach 0.15 eV/Å (rms) is also tested by a step off it, if any step is left. HSE06 takes its own such steps after the semilocal functional's, from that one's geometry and force constants wherever it has settled the cell.", "The values leave out spin–orbit coupling.", "The remaining notes are on the crystal's structure and ground state.", "The gap in r²SCAN+rVV10 is typically 20 to 30% too narrow, by our tests."], "caution": "Some of these results are doubtful; see the notes after them.", "structure": {"cell": {"a": 12.214, "b": 5.999, "c": 5.133, "beta": 109.71}, "sites": [["Pb", "4i", 0.2933, 0, 0.8368], ["Ti", "2a", 0, 0, 0], ["Ti", "4h", 0, 0.2591, 0.5], ["O", "4i", 0.0874, 0, 0.3974], ["O", "4i", 0.4022, 0, 0.5365], ["O", "8j", 0.0905, 0.2273, 0.8908]], "relaxed_in": "r²SCAN+rVV10", "starting_structure": "a calculated one, made by putting other elements into a structure from the Materials Project or the Crystallography Open Database and relaxing it with the learned potential PET-OMat"}, "values": {"barrier_eV": 0.35, "path_crosses_the_crystal": "along b", "hops_calculated_in_DFT": [{"between": "form A and form B", "atoms_move_by_Å": [1.58, 0.92], "saddle_above_the_lowest_form_eV": 0.32}, {"between": "form A and form A", "atoms_move_by_Å": [1.7, 1.7, 1.39], "saddle_above_the_lowest_form_eV": 0.35}], "neighbours_of_the_ion_that_moves_farthest": {"at_the_limiting_saddle": "3 O at 2.15 to 2.35 Å, 2 more O at 2.75 to 2.90 Å and 3 Pb at 3.09 to 3.45 Å", "nearest_other_atom_there": "Ti at 3.29 Å", "nearest_O_there_had_they_not_moved": "2.08 to 2.42 Å", "nearest_O_when_it_is_on_its_lattice_site": "3 at 2.30 to 2.35 Å"}, "size_correction_in_the_barrier_eV": 0.06, "by_the_learned_potential_alone": {"barrier_eV": 0.4, "energies_along_the_limiting_hop_without_size_correction_eV": [0.01, 0.11, 0.22, 0.24, 0.22, 0.11, 0.01], "limiting_hop_bows_by_Å": 0.0}}, "ground_state": {"method": "r²SCAN+rVV10", "program": "dft", "energy_above_hull_meV_per_atom": 39, "magnetic_order": "none"}, "notes_on_the_results": {"notes": ["The supercell has 78 atoms and repeats every 10.3 Å, with the crystal's lattice held. The interstitial is made by adding Pb²⁺, against a uniform background charge, so no polaron goes with it. The lattice is r²SCAN+rVV10's, and HSE06's own could give another barrier. Nothing is added to HSE06 for the dispersion forces that the ground state's method has. The potential has no notion of charge, so its own energies may be those of another charge.", "As the potential relaxes it, without DFT, the interstitial can rest in several forms. Form A is a pair of Pb atoms 3.00 Å apart, in place of one on a site of Pb. Form B, which is 0.12 eV higher, is at (0.23, 0.00, 0.24), with 4 O at 2.25 to 2.49 Å, 1 Ti at 3.04 Å and 4 Pb at 2.95 to 3.20 Å.", "For comparison, r²SCAN+rVV10 by the DFT code puts the limiting saddle 0.42 eV above the same form of the interstitial, with the same correction for the cell's size, where HSE06 has 0.35.", "On the interstitial as r²SCAN+rVV10 had relaxed it, HSE06 found forces of 0.21 eV/Å (rms), and took 1 step, which moved atoms by up to 0.04 Å. On the saddle as r²SCAN+rVV10 had relaxed it, HSE06 found forces of 0.22 eV/Å (rms), and took 1 step, which moved atoms by up to 0.09 Å.", "Of 40 candidate hops, the potential has a finished band for 28. The search dropped 5 of the 40 beforehand, for lying over about 5 eV halfway or for sliding to another resting place. With no correction for the cell's size, it has the limiting hop's top at 0.24 eV. The lowest hops that this calculation left to the potential are one from form A to form A, in which 3 atoms move, but not in step, by 4.87, 1.58 and 1.58 Å, with its top at 0.57 eV; one from form A to form B, in which 2 atoms move together, by 2.22 and 1.70 Å, at 0.57 eV; one from form A to form A, in which 3 atoms move together, by 3.16, 1.58 and 1.58 Å, at 0.95 eV. Those with no finished band include one from form A to form A, in which 3 atoms move, by 2.42, 1.70 and 1.58 Å, whose roughly relaxed middle lies at 0.49 eV.", "In the supercell the potential has 0.31 eV for the saddle that limits its own easiest path, and on the same structures, with no atom moved, a second potential, PET-OMat, has 0.16 eV."]}, "run_times": {"this_property": ["HSE06 single point, 9 runs: from 12 s (13 atoms, 30 k-points) to 73 s (79 atoms, 1 k-point, charged cell) on 16 vCPUs (AMD EPYC), summing to 7.7 min.", "r²SCAN+rVV10 single point, 9 runs: from 7 s (13 atoms, 30 k-points) to 36 s (79 atoms, 1 k-point, charged cell) on 4 vCPUs (AMD EPYC), summing to 4.4 min.", "The learned potential PET-MAD, relaxations and nudged elastic bands for an interstitial's hops, then single points of the smaller cell in PET-OMat (79 atoms, at least 28 paths, minima and saddles relaxed again with 313 atoms): 3.2 h on 16 vCPUs (AMD EPYC).", "The learned potential PET-MAD, finite-difference Hessian to precondition DFT's steps, 3 runs (79 atoms): 68 to 72 s each on 4 vCPUs (AMD EPYC), summing to 3.5 min.", "Together these used 54 vCPU-hours."]}}